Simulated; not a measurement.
{"formula": "Ba2Sr2Bi2S", "space_group": "I4/mmm", "property": "dielectric response", "method": {"name": "r²SCAN perturbation theory for the field, and r²SCAN+rVV10 finite displacements for the vibrations, at 0 K", "program": "dft", "known_error": "In our tests against measurements, in r²SCAN, electronic permittivities of main-group and closed-shell compounds were typically 4% too high (65 crystals), and static ones from 20 to 40 were 16% off (20, mostly measured at room temperature)."}, "notes": ["In our tests on crystals that have gaps under 1.5 eV and no Pb or Bi, the electronic permittivity was up to 40% off.", "The indices and the reflectance, at normal incidence, hold well below the gap and above the vibrations, and the polarisability is by Clausius and Mossotti's relation. A single permittivity is a mean over directions, and the single index and the reflectance follow from the mean electronic permittivity. The principal indices are listed lowest first, and the birefringence is their spread.", "Tensors have x along a and y in the plane of a and b, and a Born tensor is that of the atom at its site's listed position, with a row for each direction of the field.", "The listed frequencies are harmonic, at Γ and transverse, with each degenerate set given once. Stability away from Γ wasn't calculated.", "The remaining notes are on the crystal's structure and ground state.", "The ground state's two gaps alone don't show whether spin–orbit coupling has inverted the bands.", "Without spin–orbit coupling, the gap in r²SCAN+rVV10 of a compound of Pb, Bi or Po can be far wider than the real one, as it is in PbTe and Bi₂Te₃.", "With spin–orbit coupling a gap in r²SCAN+rVV10 is usually too narrow, unless the bands are inverted, so it needn't be nearer the real one than the gap without."], "caution": "Some of these results are doubtful; see the notes after them.", "values": {"static_permittivity": 34.0, "electronic_permittivity": 8.9, "ionic_permittivity": 25.2, "refractive_index": 2.98, "principal_refractive_indices": [2.867, 3.039, 3.039], "birefringence": 0.173, "reflectance_below_the_gap": 0.248, "electronic_polarisability_Å3_per_formula_unit": 48.1, "static_permittivity_tensor": [[42.6, 0, 0], [0, 42.6, 0], [0, 0, 17.0]], "electronic_permittivity_tensor": [[9.24, 0, 0], [0, 9.24, 0], [0, 0, 8.22]], "born_charges_e": [{"site": "Ba", "mean": 2.58, "tensor": [[2.61, 0, 0], [0, 2.61, 0], [0, 0, 2.53]]}, {"site": "Sr", "mean": 2.36, "tensor": [[2.93, 0, 0], [0, 2.09, 0], [0, 0, 2.05]]}, {"site": "Bi", "mean": -3.35, "tensor": [[-3.47, 0, 0], [0, -3.47, 0], [0, 0, -3.11]]}, {"site": "S", "mean": -3.18, "tensor": [[-3.29, 0, 0], [0, -3.29, 0], [0, 0, -2.96]]}], "infrared_active_frequencies_cm-1": [31, 65, 82, 104, 113, 155, 327], "permittivity_that_each_adds": [17.1, 4.14, 2.17, 0.63, 0.01, 0.75, 0.39], "other_optical_frequencies_cm-1": [44, 52, 57, 75, 98], "highest_polar_longitudinal_frequency_cm-1": 338}, "structure": {"cell": {"a": 5.515, "c": 18.292}, "sites": [["Ba", "4e", 0, 0, 0.1749], ["Sr", "4c", 0, 0.5, 0], ["Bi", "4e", 0, 0, 0.3694], ["S", "2a", 0, 0, 0]], "relaxed_in": "r²SCAN+rVV10", "starting_structure": "a calculated one from the Alexandria database"}, "ground_state": {"method": "r²SCAN+rVV10", "program": "dft", "energy_above_hull_meV_per_atom": 17, "magnetic_order": "none"}, "notes_on_the_results": {"notes": ["The least direct gap is only 0.96 eV in r²SCAN+rVV10, whose gaps are usually too narrow, and spin–orbit coupling is left out, so the electronic permittivity and the figures that follow from it may be far off.", "Of the 25.2 that the ions add to the mean permittivity, 17.1 comes from the vibration at 31 cm⁻¹ (kinetic energy 67% Ba and 27% Bi), 4.14 from that at 65 cm⁻¹ (74% Sr and 24% Bi) and 2.17 from that at 82 cm⁻¹ (52% Bi, 29% Sr and 20% Ba). The polar vibrations' mean frequency, weighted by what each adds and taken over inverse squares, is 36 cm⁻¹.", "The lowest optical vibration's kinetic energy is 67% Ba and 27% Bi, and the highest one's 73% S and 27% Sr.", "Spin–orbit coupling may invert the bands, and these values, which leave it out, could then be far off.", "The structure's symmetry forbids piezoelectricity."]}, "run_times": {"this_property": ["r²SCAN+rVV10 finite-difference Γ-point phonons with their ground state, 2 runs (7 atoms): 23 s (100 k-points) and 2.6 min (392 k-points) on 16 vCPUs.", "r²SCAN DFPT permittivity and Born charges with their ground state (7 atoms, 100 k-points, 600-point k-mesh for the density and further k-points of its own for the field's response): 72 s on 16 vCPUs (AMD EPYC).", "Together these used 66 vCPU-minutes."]}}